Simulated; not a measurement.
{"formula": "Rb2TcBr5F", "space_group": "I4mm", "property": "a calculation that gave no result", "of": {"calculation": "magnetocrystalline anisotropy", "settings": {"functional": "r2SCAN", "self-consistent": false}}, "method": {"name": "magnetocrystalline anisotropy, for the crystal as relaxed in r²SCAN+rVV10", "program": "dft"}, "notes": ["The remaining notes are on the crystal's structure and ground state.", "Without a U, the gap in r²SCAN+rVV10 of a compound with moments on an open d shell can be several times too narrow.", "r²SCAN+rVV10 can choose the wrong magnetic order, or give one to a crystal that really has none."], "structure": {"cell": {"a": 7.345, "c": 10.057}, "sites": [["Rb", "4b", 0, 0.5, 0], ["Tc", "2a", 0, 0, 0.25], ["Br", "2a", 0, 0, 0.0018], ["Br", "8c", 0.2427, 0.2427, 0.2512], ["F", "2a", 0, 0, 0.4424]], "relaxed_in": "r²SCAN+rVV10", "starting_structure": "a calculated one from the Alexandria database"}, "ground_state": {"method": "r²SCAN+rVV10", "program": "dft", "energy_above_hull_meV_per_atom": 39, "magnetic_order": "antiferromagnetic"}, "notes_on_the_results": {"notes": ["The anisotropy is not settled, since the spins' response to spin–orbit coupling could not be solved in second variation. Self-consistent runs, which don't need that response, weren't made."]}, "run_times": {"this_calculation": ["r²SCAN single point with force-theorem magnetic anisotropy, stopped by an error (18 atoms, 32 k-points, spin-polarised): 2.1 min on 16 vCPUs (Intel Xeon).", "r²SCAN single point (18 atoms, 32 k-points, spin-polarised): 2.8 min on 4 vCPUs (Intel Xeon).", "pymatgen, Ewald sums of magnetic dipoles: 2 s on 4 vCPUs (AMD EPYC).", "Together these used 46 vCPU-minutes."]}}